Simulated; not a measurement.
{"formula": "In2Te3", "space_group": "I4_1md", "property": "point defect", "of": {"defect": "Mg on In's site"}, "method": {"name": "HSE06 supercell at one k-point, with the atoms held where r²SCAN+rVV10 left them after a search in PBEsol, and corrected for its size", "program": "VASP 6.6.1, with our DFT code for the band gap and the permittivities, and pydefect 0.10.1 for the correction", "known_error": "Only two deep acceptors' levels were checked, which were 0.06 and 0.13 eV deeper than measured; it binds localised holes less deeply than our study in r²SCAN, by up to 2 eV in the widest gaps."}, "notes": ["Charges from +1 to −1 were calculated, in a supercell of 50 atoms whose images lie 12.4 Å apart. There, at one mean-value k-point, away from Γ, VASP relaxed ten defect structures with PBEsol, and then, with r²SCAN+rVV10, the best at each charge that the defect held. A relaxation stops, often at its first step in the second functional, once it is predicted to gain under 4 meV more in the first or 8 meV in the second, and that gain is counted. One that runs out of steps may have up to 50 meV left. The size correction (after Kumagai and Oba) uses a static permittivity of 8.1 to 9.8 by axis.", "This Mg has no valence electron left to give once the defect's charge is −1, so at +1 the further holes are on the host's atoms. Only the nearest neighbours are listed, so longer bonds may be left out.", "The remaining notes are on the crystal's structure and ground state.", "The gap in r²SCAN+rVV10 is typically 20 to 30% too narrow, by our tests.", "With spin–orbit coupling a gap in r²SCAN+rVV10 is usually too narrow, so it needn't be nearer the real one than the gap without."], "caution": "Some of these results are doubtful; see the notes after them.", "values": {"host_band_gap_eV": 1.92, "stable_charges": null, "transition_levels": [{"charges": "+1/-1", "above_valence_band_eV": null, "below_conduction_band_eV": null}]}, "structure": {"cell": {"a": 8.071, "c": 12.424}, "sites": [["In", "8b", 0, 0.2342, 0], ["Te", "4a", 0, 0, 0.6119], ["Te", "8b", 0, 0.2385, 0.2251]], "relaxed_in": "r²SCAN+rVV10", "starting_structure": "a calculated one from the Alexandria database"}, "ground_state": {"method": "r²SCAN+rVV10", "program": "our DFT code", "energy_above_hull_meV_per_atom": 39, "magnetic_order": "none"}, "notes_on_the_results": {"notes": ["VASP then ran HSE06 on four of the defect's structures and on the perfect cell, with the atoms held. Those are the states that were stable in r²SCAN or might become so, and the hybrid hasn't tested any other charge. The valence-band top is the perfect cell's highest level, moved by r²SCAN's step from its k-point to the true top, and the gap of 1.9 eV is HSE06's by our DFT code. These values leave out spin–orbit coupling, which narrows the ground state's gap by 0.21 eV.", "As the Fermi level rises through the gap, the defect's charge seems to go from +1 to −1. (+1/−1) isn't settled: at a charge of 0, the study in r²SCAN, with self-interaction taken out, traps its hole, and the hybrid binds it less than that study does, and by under 0.6 eV if at all, on a structure from that study. Whatever that state's energy, the charges +1 and −1 cross 0.14 eV above the valence-band top and 1.77 eV below the conduction-band bottom, so the acceptor level is at least that deep. The charge of +1 may not be stable at all, since the state at a charge of 0 may lie lower.", "Counting from the valence-band top, the study from r²SCAN+rVV10's energies, in the same gap, has (0/−1) at 0.31 eV. That study's energy at a charge of 0 isn't plain r²SCAN's, whose self-interaction tends to spread a carrier. The trapped hole's energy is taken from its orbital, as calculated in the same structure without that carrier.", "At a charge of −1, it has 4 Te at 2.74 to 2.85 Å, where In had 4 Te at 2.75 to 2.85 Å. At a charge of +1, it has 4 Te at 2.67 to 2.84 Å, where In had 4 Te at 2.75 to 2.85 Å, and lies 0.8 Å off the site, and one Te atom has moved 1.4 Å off its site, and two Te have formed a bond of 2.83 Å.", "With self-interaction taken out, the study in r²SCAN traps a hole 0.31 eV from the valence-band top, at a charge of 0. Methods can differ by half an eV or more on such a carrier, even on one structure.", "These further numbers aren't settled. A state at a charge of 0 isn't counted, since a carrier is bound less than in r²SCAN with its self-interaction taken out. If it is counted, then by HSE06's own states, at +1, 0 and −1, the metastable (0/−1) lies 0.09 eV above the valence-band top. At a charge of 0 another structure lies 0.01 eV lower, but there a carrier has a wide orbital, which in so small a cell gains too much by exchange with itself.", "No starting structure put a second hole into the first one's distortion, so a state with two may lie lower than any here, which would deepen its level or add one.", "The remaining notes are on the crystal's structure and ground state.", "The crystal lies 39 meV per atom above another structure of this formula, one from our own calculations in space group Cc."]}, "run_times": {"this_property": ["Our DFT code, r²SCAN single point, 2 runs (10 atoms): 11 s (3×3×3 k-mesh) and 19 s (5×5×5 k-mesh) on 4 vCPUs (AMD EPYC).", "Our DFT code, r²SCAN single point with band energies, 2 runs (10 atoms, 3×3×3 k-mesh): 14 s (bands at 8 k-points) and 30 s (bands at 37 k-points) on 4 vCPUs (AMD EPYC).", "Our DFT code, HSE06 single point with band energies (10 atoms, 3×3×3 k-mesh, bands at 1 k-point): 50 s on 16 vCPUs (AMD EPYC).", "Our DFT code, r²SCAN single point with band energies (10 atoms, 75 k-points, bands at 4 k-points): 13 s on 4 vCPUs (AMD EPYC).", "Our DFT code, r²SCAN DFPT Γ-point phonons, permittivity and Born charges with their ground state (10 atoms, 75 k-points, further k-points of its own for the field's response): 72 s on 16 vCPUs (AMD EPYC).", "pydefect, finite-size charge corrections, 17 runs: 2 to 4 s each on 4 vCPUs, summing to 44 s.", "Its runs, timed or not, include those on the perfect crystal, and the semilocal search for the defect's structures."]}}